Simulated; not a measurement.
{"material": "PdGa₅ on GaSb(001)", "family": "metallic compounds on III–V and II–VI semiconductors", "design": {"semiconductor": "GaSb", "face": "(001)", "contact": "PdGa5"}, "name": "PdGa₅ on GaSb(001)", "semiconductor": "GaSb", "semiconductor_face": "(001)", "contact": "PdGa5", "contact_structure": "relaxed from COD 1522867", "contact_space_group": "I4/mcm", "spin": "none, so any magnetic order is left out", "terminating_element": null, "segregated_element": null, "method": "Periodic cells of alternating semiconductor and contact, each with two interfaces and its own orientation of the contact, which takes the strain. The learned potential PET-MAD chose each cell's endings and arrangement. Our DFT code then relaxed all but the semiconductor's middle in r²SCAN (PAW, 480 eV). A barrier joins r²SCAN's Fermi level to the bulk's HSE06 band edges through the electrostatic potential in that middle, with spin–orbit coupling in the valence edge. It and the interface energy are means of the cell's two interfaces. The interface energy is against the bulk semiconductor and the strained contact, whose strain energy is the learned potential's, at the chemical potentials given, which are in the middle of any range that is left free, and against the pure element for any added atoms. That with no reservoir has each cell at the potentials that favour it least, of those that the two crystals allow. A relaxation has settled once its forces are under 0.12 eV/Å and the next step promises under 0.03 eV, or once they are under 0.35 eV/Å and two steps have gained under 0.03 eV.", "check_against_measurements": {"summary": "This method failed its comparison with measurements on such contacts. Against 47 published barriers of cleanly laid contacts on III–V crystals, nearly all pure metals and two on an antimony-covered face, it was 0.30 eV off (root mean square), and 0.19 eV too low on average. The difference between two contacts on one crystal was 0.22 eV off, which is worse than the 0.17 eV of predicting none, though the difference between two semiconductors under one metal did beat that. These compounds, the ordered alloys and interface energies are unchecked. So these values are this method's, and aren't known to be a real contact's.", "properties": {}}, "notes": ["every interface is clean and at 0 K; the search lets the outer 3 to 4 Å of each crystal mix, which for a reactive metal can take up most or all of the contact, as that may be only 11 Å thick", "the search is short and can miss the lowest arrangement, and the barriers have no image lowering or band bending", "the k-mesh is shifted to leave out the zone's centre, so states at a band's very edge aren't sampled; a negative barrier means that the Fermi level lies in the band, and its size is rough", "VASP supplied the band edges' small steps from the k-mesh to the true extrema, and the spin–orbit shift"], "electron_barrier_eV": 0.47, "hole_barrier_eV": 0.07, "hse06_band_gap_eV": 0.54, "interface_energy_J_per_m2": 0.39, "interface_energy_with_no_reservoir_J_per_m2": 0.59, "values_are": "means over the cells", "cells_without_a_result": 0, "barrier_standard_error_eV": 0.1, "barrier_standard_error_is": "from the 0.14 eV by which such a contact's cells usually scatter", "chemical_potentials_against_the_elements_eV": {"Ga": -0.13, "Sb": -0.34, "Pd": -0.66}, "cells": [{"contact_face": "(001)", "contact_strains_percent": [-4.7, -4.7], "area_angstrom2": 37.6, "formula": "Ga44Pd6Sb18", "electron_barrier_eV": 0.44, "hole_barrier_eV": 0.1, "interface_energy_J_per_m2": 0.31, "k_mesh": [4, 4, 1], "largest_force_eV_per_angstrom": 0.097, "relaxation_settled": true, "thickest_mixed_layer_angstrom": 0.0, "contact_atoms": 34, "contact_atoms_over_3.6_angstrom_from_the_semiconductors": 26, "structure_from_the_learned_potential": {"lattice_angstrom": [[4.336, 4.336, 0.0], [-4.336, 4.336, 0.0], [2.174, 0.006, 41.881]], "species": ["Ga", "Ga", "Ga", "Ga", "Ga", "Ga", "Pd", "Pd", "Sb", "Sb", "Ga", "Ga", "Sb", "Sb", "Ga", "Ga", "Sb", "Sb", "Ga", "Ga", "Sb", "Sb", "Ga", "Ga", "Sb", "Sb", "Ga", "Ga", "Sb", "Sb", "Ga", "Ga", "Sb", "Sb", "Ga", "Ga", "Sb", "Sb", "Ga", "Ga", "Sb", "Sb", "Ga", "Ga", "Ga", "Ga", "Ga", "Ga", "Ga", "Ga", "Pd", "Pd", "Ga", "Ga", "Ga", "Ga", "Ga", "Ga", "Ga", "Ga", "Ga", "Ga", "Pd", "Pd", "Ga", "Ga", "Ga", "Ga"], "cartesian_positions_angstrom": [[-0.069, 4.357, -17.222], [0.063, 0.056, -17.221], [0.897, 6.525, -15.826], [2.162, 3.456, -15.78], [-0.952, 2.188, -15.8], [-2.176, 5.242, -15.486], [4.283, 4.346, -14.711], [0.03, 4.345, -14.711], [0.012, 6.519, -13.073], [-0.004, 2.182, -13.07], [2.171, 6.509, -11.519], [-2.162, 6.506, -11.516], [-2.168, 4.338, -9.976], [2.171, 4.342, -9.98], [0.001, 4.34, -8.444], [4.336, 4.341, -8.442], [-0.001, 2.173, -6.904], [0.002, 6.506, -6.905], [-2.168, 2.168, -5.366], [2.168, 2.168, -5.366], [-2.168, 4.336, -3.833], [2.168, 4.336, -3.833], [0.0, 0.0, -2.3], [0.0, 4.336, -2.3], [0.0, 2.168, -0.766], [0.0, 6.504, -0.766], [-2.168, 2.168, 0.766], [2.168, 2.168, 0.766], [-2.168, 4.336, 2.3], [2.168, 4.336, 2.3], [0.0, 0.0, 3.833], [0.0, 4.336, 3.833], [0.0, 2.168, 5.366], [0.0, 6.504, 5.366], [-2.166, 2.165, 6.905], [2.166, 2.165, 6.905], [-2.17, 4.332, 8.439], [2.166, 4.333, 8.439], [-0.003, 8.651, 9.979], [-0.003, 4.349, 9.979], [0.002, 2.163, 11.48], [-0.0, 6.499, 11.55], [-2.128, 2.158, 13.05], [2.13, 2.158, 13.056], [2.146, 4.331, 14.336], [-2.198, 4.322, 14.337], [-0.013, 5.191, 15.727], [-0.012, 7.812, 15.736], [-1.266, 2.163, 15.796], [1.262, 2.161, 15.803], [2.165, 4.331, 16.979], [-2.169, 4.329, 16.981], [-0.003, 3.434, 18.161], [1.252, 6.496, 18.097], [-1.262, 6.498, 18.102], [-0.002, 0.894, 18.16], [2.166, 4.332, 19.526], [-2.174, 4.326, 19.527], [-0.006, 0.909, 20.928], [-1.263, 6.506, 20.947], [1.255, 6.506, 20.949], [-0.005, 3.45, 20.94], [-2.181, 4.341, 22.079], [2.168, 4.339, 22.078], [-0.003, 7.813, 23.325], [1.258, 2.175, 23.249], [-1.288, 2.179, 23.255], [0.001, 5.262, 23.298]]}, "structure_relaxed_in_r2scan": {"lattice_angstrom": [[4.336, 4.336, 0.0], [-4.336, 4.336, 0.0], [2.167, 0.011, 41.784]], "species": ["Ga", "Ga", "Ga", "Ga", "Ga", "Ga", "Pd", "Pd", "Sb", "Sb", "Ga", "Ga", "Sb", "Sb", "Ga", "Ga", "Sb", "Sb", "Ga", "Ga", "Sb", "Sb", "Ga", "Ga", "Sb", "Sb", "Ga", "Ga", "Sb", "Sb", "Ga", "Ga", "Sb", "Sb", "Ga", "Ga", "Sb", "Sb", "Ga", "Ga", "Sb", "Sb", "Ga", "Ga", "Ga", "Ga", "Ga", "Ga", "Ga", "Ga", "Pd", "Pd", "Ga", "Ga", "Ga", "Ga", "Ga", "Ga", "Ga", "Ga", "Ga", "Ga", "Pd", "Pd", "Ga", "Ga", "Ga", "Ga"], "cartesian_positions_angstrom": [[-0.031, 4.349, -17.11], [0.028, 0.013, -17.108], [0.928, 6.516, -15.758], [2.166, 3.438, -15.561], [-0.935, 2.179, -15.758], [-2.171, 5.223, -15.437], [4.308, 4.345, -14.605], [0.023, 4.345, -14.605], [0.013, 6.515, -13.013], [-0.015, 2.179, -13.013], [2.167, 6.512, -11.466], [-2.169, 6.505, -11.48], [-2.169, 4.342, -9.942], [2.167, 4.338, -9.947], [0.001, 4.339, -8.416], [4.334, 4.339, -8.416], [-0.003, 2.171, -6.89], [0.002, 6.507, -6.89], [-2.168, 2.168, -5.366], [2.168, 2.168, -5.366], [-2.168, 4.336, -3.833], [2.168, 4.336, -3.833], [0.0, 0.0, -2.3], [0.0, 4.336, -2.3], [0.0, 2.168, -0.766], [0.0, 6.504, -0.766], [-2.168, 2.168, 0.766], [2.168, 2.168, 0.766], [-2.168, 4.336, 2.3], [2.168, 4.336, 2.3], [0.0, 0.0, 3.833], [0.0, 4.336, 3.833], [0.0, 2.168, 5.366], [0.0, 6.504, 5.366], [-2.167, 2.167, 6.889], [2.167, 2.167, 6.889], [-2.169, 4.335, 8.422], [2.167, 4.335, 8.422], [-0.001, 8.666, 9.946], [-0.001, 4.339, 9.946], [-0.0, 2.166, 11.484], [-0.0, 6.502, 11.508], [-2.156, 2.167, 13.013], [2.156, 2.167, 13.014], [2.156, 4.334, 14.334], [-2.179, 4.334, 14.334], [-0.008, 5.224, 15.598], [-0.008, 7.779, 15.596], [-1.262, 2.164, 15.762], [1.252, 2.164, 15.765], [2.162, 4.331, 16.951], [-2.17, 4.331, 16.951], [-0.004, 3.449, 18.139], [1.245, 6.502, 17.999], [-1.258, 6.502, 18.006], [-0.004, 0.88, 18.127], [2.171, 4.346, 19.511], [-2.181, 4.338, 19.512], [-0.004, 0.902, 20.932], [-1.264, 6.5, 20.858], [1.252, 6.501, 20.862], [-0.004, 3.438, 20.923], [-2.176, 4.329, 22.09], [2.168, 4.328, 22.09], [-0.004, 7.761, 23.325], [1.254, 2.168, 23.246], [-1.263, 2.169, 23.245], [-0.003, 5.266, 23.294]]}}, {"contact_face": "(101)", "contact_strains_percent": [3.8, -4.7], "area_angstrom2": 75.2, "formula": "Ga76Pd13Sb32", "electron_barrier_eV": 0.49, "hole_barrier_eV": 0.05, "interface_energy_J_per_m2": 0.47, "rough_electron_barriers_at_the_semiconductors_upper_and_lower_faces_from_the_field_in_its_middle_eV": [0.42, 0.56], "k_mesh": [4, 2, 1], "largest_force_eV_per_angstrom": 0.069, "relaxation_settled": true, "thickest_mixed_layer_angstrom": 0.0, "contact_atoms": 55, "contact_atoms_over_3.6_angstrom_from_the_semiconductors": 33, "structure_from_the_learned_potential": {"lattice_angstrom": [[4.336, 4.336, 0.0], [-8.672, 8.672, 0.0], [3.17, -2.936, 37.873]], "species": ["Ga", "Ga", "Pd", "Pd", "Ga", "Ga", "Ga", "Ga", "Ga", "Ga", "Ga", "Ga", "Pd", "Pd", "Ga", "Ga", "Ga", "Pd", "Ga", "Ga", "Ga", "Sb", "Sb", "Sb", "Sb", "Ga", "Ga", "Ga", "Ga", "Sb", "Sb", "Sb", "Sb", "Ga", "Ga", "Ga", "Ga", "Sb", "Sb", "Sb", "Sb", "Ga", "Ga", "Ga", "Ga", "Sb", "Sb", "Sb", "Sb", "Ga", "Ga", "Ga", "Ga", "Sb", "Sb", "Sb", "Sb", "Ga", "Ga", "Ga", "Ga", "Sb", "Sb", "Sb", "Sb", "Ga", "Ga", "Ga", "Ga", "Sb", "Sb", "Sb", "Sb", "Ga", "Ga", "Ga", "Ga", "Sb", "Sb", "Sb", "Sb", "Ga", "Ga", "Ga", "Ga", "Ga", "Pd", "Pd", "Ga", "Ga", "Ga", "Pd", "Ga", "Ga", "Ga", "Pd", "Ga", "Ga", "Ga", "Pd", "Pd", "Ga", "Ga", "Ga", "Ga", "Ga", "Ga", "Ga", "Ga", "Ga", "Ga", "Pd", "Pd", "Ga", "Ga", "Ga", "Ga", "Ga", "Ga", "Ga", "Ga"], "cartesian_positions_angstrom": [[-0.791, 1.547, -15.786], [-2.979, 7.781, -15.528], [-3.631, 5.347, -15.535], [-5.649, 11.98, -15.572], [-7.313, 7.955, -15.235], [-0.971, 5.662, -15.221], [1.83, 1.773, -13.992], [-2.494, 3.42, -14.166], [-4.254, 9.133, -13.664], [-0.884, 8.35, -13.874], [2.251, 4.968, -13.74], [-4.222, 6.482, -13.202], [0.155, 6.166, -13.061], [-6.437, 8.106, -12.861], [-4.584, 11.772, -12.864], [-0.337, 3.764, -12.72], [-2.266, 10.04, -12.258], [0.036, 1.338, -12.333], [-2.049, 6.461, -11.783], [2.027, 6.464, -11.383], [2.17, 2.311, -11.297], [-6.493, 8.581, -10.148], [-2.173, 8.558, -10.054], [-2.173, 4.401, -9.991], [2.168, 4.415, -9.733], [-4.347, 8.66, -8.537], [-0.032, 8.709, -8.486], [-8.554, 8.646, -8.431], [-0.076, 4.349, -8.349], [0.011, 2.147, -6.885], [-0.014, 6.552, -6.891], [-4.343, 6.525, -6.923], [-4.324, 10.805, -6.919], [-6.504, 6.504, -5.366], [2.168, 2.168, -5.366], [-2.168, 2.168, -5.366], [-2.168, 6.504, -5.366], [-6.504, 8.672, -3.833], [2.168, 4.336, -3.833], [-2.168, 4.336, -3.833], [-2.168, 8.672, -3.833], [-4.336, 4.336, -2.3], [-4.336, 8.672, -2.3], [0.0, 0.0, -2.3], [0.0, 4.336, -2.3], [-4.336, 6.504, -0.766], [-4.336, 10.84, -0.766], [0.0, 2.168, -0.766], [0.0, 6.504, -0.766], [-2.168, 2.168, 0.766], [-2.168, 6.504, 0.766], [-6.504, 6.504, 0.766], [2.168, 2.168, 0.766], [-2.168, 4.336, 2.3], [-2.168, 8.672, 2.3], [-6.504, 8.672, 2.3], [2.168, 4.336, 2.3], [0.0, 0.0, 3.833], [0.0, 4.336, 3.833], [-4.336, 4.336, 3.833], [-4.336, 8.672, 3.833], [0.0, 2.168, 5.366], [0.0, 6.504, 5.366], [-4.336, 6.504, 5.366], [-4.336, 10.84, 5.366], [-6.505, 6.497, 6.892], [2.165, 2.2, 6.922], [-2.166, 2.137, 6.906], [-2.168, 6.514, 6.904], [-2.148, 4.322, 8.406], [-6.537, 8.666, 8.414], [-2.134, 8.681, 8.447], [2.148, 4.348, 8.511], [-4.355, 8.63, 9.893], [0.064, 8.591, 9.974], [-0.064, 4.377, 10.045], [0.023, 0.011, 10.032], [-4.183, 6.473, 11.44], [-4.507, 10.784, 11.477], [0.013, 6.502, 11.623], [-0.06, 2.205, 11.615], [-2.174, 10.602, 12.729], [2.103, 3.188, 13.039], [2.079, 5.829, 13.283], [-2.063, 6.618, 13.356], [-4.498, 8.431, 13.72], [0.022, 2.322, 14.422], [-2.179, 8.868, 14.53], [-4.534, 12.701, 14.577], [-1.641, 4.476, 14.803], [-0.232, 7.816, 15.584], [-6.497, 7.502, 14.92], [-6.443, 10.034, 15.306], [-4.538, 6.097, 15.469], [1.259, 4.091, 15.728], [1.835, 6.608, 15.726], [-3.821, 10.13, 15.861], [-2.633, 7.714, 16.839], [-0.405, 1.312, 16.868], [-5.329, 11.702, 17.151], [-2.921, 5.012, 17.122], [-0.416, 5.648, 17.218], [-7.079, 7.937, 17.322], [-2.145, 2.899, 18.323], [-4.279, 9.483, 18.39], [-4.34, 6.566, 18.55], [1.826, 4.472, 18.453], [-0.546, 8.125, 18.529], [1.597, 1.696, 18.462], [-2.17, 5.417, 19.686], [-4.433, 11.953, 19.645], [-6.042, 8.086, 19.621], [0.338, 5.987, 19.783], [-2.142, 9.762, 19.838], [-0.129, 3.298, 19.912], [-3.79, 7.179, 21.096], [2.55, 4.951, 21.076], [1.094, 0.953, 20.972], [-0.96, 7.154, 21.625], [-4.707, 9.873, 21.226], [-2.596, 3.353, 21.251]]}, "structure_relaxed_in_r2scan": {"lattice_angstrom": [[4.336, 4.336, 0.0], [-8.672, 8.672, 0.0], [3.185, -2.95, 37.888]], "species": ["Ga", "Ga", "Pd", "Pd", "Ga", "Ga", "Ga", "Ga", "Ga", "Ga", "Ga", "Ga", "Pd", "Pd", "Ga", "Ga", "Ga", "Pd", "Ga", "Ga", "Ga", "Sb", "Sb", "Sb", "Sb", "Ga", "Ga", "Ga", "Ga", "Sb", "Sb", "Sb", "Sb", "Ga", "Ga", "Ga", "Ga", "Sb", "Sb", "Sb", "Sb", "Ga", "Ga", "Ga", "Ga", "Sb", "Sb", "Sb", "Sb", "Ga", "Ga", "Ga", "Ga", "Sb", "Sb", "Sb", "Sb", "Ga", "Ga", "Ga", "Ga", "Sb", "Sb", "Sb", "Sb", "Ga", "Ga", "Ga", "Ga", "Sb", "Sb", "Sb", "Sb", "Ga", "Ga", "Ga", "Ga", "Sb", "Sb", "Sb", "Sb", "Ga", "Ga", "Ga", "Ga", "Ga", "Pd", "Pd", "Ga", "Ga", "Ga", "Pd", "Ga", "Ga", "Ga", "Pd", "Ga", "Ga", "Ga", "Pd", "Pd", "Ga", "Ga", "Ga", "Ga", "Ga", "Ga", "Ga", "Ga", "Ga", "Ga", "Pd", "Pd", "Ga", "Ga", "Ga", "Ga", "Ga", "Ga", "Ga", "Ga"], "cartesian_positions_angstrom": [[-0.89, 1.585, -15.816], [-3.001, 7.814, -15.51], [-3.672, 5.375, -15.532], [-5.674, 11.992, -15.562], [-7.347, 7.961, -15.202], [-1.01, 5.654, -15.185], [1.945, 1.739, -13.935], [-2.486, 3.36, -14.234], [-4.253, 9.092, -13.613], [-0.829, 8.359, -13.806], [2.262, 4.98, -13.717], [-4.206, 6.487, -13.183], [0.149, 6.16, -13.041], [-6.463, 8.089, -12.818], [-4.593, 11.781, -12.847], [-0.269, 3.731, -12.81], [-2.241, 10.006, -12.282], [0.092, 1.327, -12.325], [-2.054, 6.459, -11.764], [2.091, 6.453, -11.434], [2.225, 2.296, -11.25], [-6.497, 8.562, -10.11], [-2.187, 8.561, -10.054], [-2.17, 4.38, -10.025], [2.141, 4.417, -9.726], [-4.344, 8.657, -8.509], [-0.032, 8.707, -8.497], [-8.574, 8.652, -8.426], [-0.097, 4.357, -8.35], [0.009, 2.152, -6.884], [-0.021, 6.559, -6.893], [-4.339, 6.517, -6.917], [-4.329, 10.808, -6.914], [-6.504, 6.504, -5.366], [2.168, 2.168, -5.366], [-2.168, 2.168, -5.366], [-2.168, 6.504, -5.366], [-6.504, 8.672, -3.833], [2.168, 4.336, -3.833], [-2.168, 4.336, -3.833], [-2.168, 8.672, -3.833], [-4.336, 4.336, -2.3], [-4.336, 8.672, -2.3], [0.0, 0.0, -2.3], [0.0, 4.336, -2.3], [-4.336, 6.504, -0.766], [-4.336, 10.84, -0.766], [0.0, 2.168, -0.766], [0.0, 6.504, -0.766], [-2.168, 2.168, 0.766], [-2.168, 6.504, 0.766], [-6.504, 6.504, 0.766], [2.168, 2.168, 0.766], [-2.168, 4.336, 2.3], [-2.168, 8.672, 2.3], [-6.504, 8.672, 2.3], [2.168, 4.336, 2.3], [0.0, 0.0, 3.833], [0.0, 4.336, 3.833], [-4.336, 4.336, 3.833], [-4.336, 8.672, 3.833], [0.0, 2.168, 5.366], [0.0, 6.504, 5.366], [-4.336, 6.504, 5.366], [-4.336, 10.84, 5.366], [-6.504, 6.484, 6.887], [2.166, 2.189, 6.925], [-2.164, 2.132, 6.896], [-2.165, 6.508, 6.896], [-2.131, 4.316, 8.387], [-6.529, 8.646, 8.415], [-2.127, 8.67, 8.439], [2.145, 4.348, 8.502], [-4.341, 8.616, 9.903], [0.088, 8.59, 9.941], [-0.061, 4.379, 10.038], [0.015, -0.003, 10.015], [-4.161, 6.437, 11.439], [-4.483, 10.775, 11.478], [0.022, 6.511, 11.61], [-0.055, 2.187, 11.59], [-2.143, 10.578, 12.704], [2.092, 3.191, 13.012], [2.096, 5.828, 13.261], [-2.065, 6.647, 13.32], [-4.499, 8.515, 13.737], [0.034, 2.343, 14.421], [-2.166, 8.892, 14.52], [-4.535, 12.737, 14.575], [-1.643, 4.511, 14.806], [-0.26, 7.819, 15.627], [-6.476, 7.519, 14.878], [-6.412, 10.047, 15.332], [-4.523, 6.113, 15.441], [1.286, 4.09, 15.711], [1.819, 6.614, 15.673], [-3.81, 10.182, 15.854], [-2.666, 7.74, 16.837], [-0.436, 1.324, 16.856], [-5.31, 11.697, 17.214], [-2.936, 5.034, 17.119], [-0.435, 5.657, 17.206], [-7.074, 7.966, 17.274], [-2.14, 2.914, 18.276], [-4.262, 9.468, 18.385], [-4.346, 6.556, 18.596], [1.754, 4.475, 18.392], [-0.523, 8.127, 18.543], [1.577, 1.693, 18.437], [-2.185, 5.421, 19.7], [-4.483, 11.91, 19.705], [-6.088, 8.084, 19.6], [0.341, 5.988, 19.795], [-2.154, 9.743, 19.848], [-0.158, 3.28, 19.899], [-3.839, 7.167, 21.148], [2.521, 4.968, 21.095], [1.059, 0.988, 20.948], [-0.957, 7.156, 21.644], [-4.724, 9.834, 21.263], [-2.609, 3.399, 21.283]]}}], "notes_on_the_results": {"notes": ["the search could add or remove atoms at the chemical potentials given, as if from a reservoir, and the interface energy includes what that gained; had the two crystals been their only source, with pure elements left over, the same cells would give 0.59 J/m², or less if those elements reacted in turn", "the calculated gap is 0.2 to 0.4 eV narrower than the measured one"]}, "run_times": ["structure search with the learned potential PET-MAD, 2 runs (68 to 121 atoms): 375 to 719 s each on 16 vCPUs (AMD EPYC).", "r²SCAN relaxation in our DFT code, 2 runs (68 to 121 atoms): 126 to 166 s each on 16 vCPUs (Intel Xeon).", "r²SCAN single point in our DFT code (68 atoms): 219 s on 16 vCPUs (Intel Xeon).", "r²SCAN single point in our DFT code (121 atoms): 175 s on 16 vCPUs (Intel Xeon)."]}